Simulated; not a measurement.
{"formula": "PrCr2Al20", "space_group": "Fd-3m", "property": "Bader charges", "method": {"name": "r²SCAN, with Bader's analysis of the density", "program": "our DFT code", "known_error": "In our tests on ten compounds of lanthanides with 4f in the core, our DFT code's charge on the lanthanide was 0.03 to 0.08 e higher than VASP's, and no other element's differed by more."}, "notes": ["Sites are numbered by element in the order of the structure's list, and are given only where an element's atoms differ by 0.05 e or more.", "A Bader charge is not an oxidation state: in a salt it's usually smaller, and in an alloy it also counts how the atoms share the space.", "Our own script averages the atoms' charges, and gives any maximum of the density on a bond between two like atoms of a non-metal or metalloid to those atoms.", "Electrons between the atoms, as in an electride, count as an atom's unless the density has a maximum there.", "The remaining notes are on the crystal's structure and ground state.", "Pr is calculated as trivalent, with its 4f electrons held in the core, so their moment and levels are left out. Its PAW file is pslibrary's, regenerated with an added f projector that was set by agreement with VASP.", "r²SCAN puts the magnetic metals Cr, Fe and Co too low in energy beside many of their compounds, so one that has been made can seem unstable, most of all where that element is among its competing phases.", "r²SCAN can give a metal moments that are too large, or that the real one lacks, and can choose the wrong order."], "values": {"mean_charges_e": {"Pr": 1.13, "Cr": -1.46, "Al": 0.09}, "charges_of_unlike_sites_e": {"Al1": 0.0, "Al2": 0.2, "Al3": 0.05}, "mean_basin_volumes_Å3": {"Pr": 20.2, "Cr": 18.6, "Al": 15.9}}, "structure": {"origin_choice": 2, "cell": {"a": 14.418}, "sites": [["Pr", "8a", 0.125, 0.125, 0.125], ["Cr", "16d", 0.5, 0.5, 0.5], ["Al", "16c", 0, 0, 0], ["Al", "48f", 0.489, 0.125, 0.125], ["Al", "96g", 0.0579, 0.0579, 0.3276]], "relaxed_in": "r²SCAN", "starting_structure": "a measured one from the Crystallography Open Database"}, "ground_state": {"method": "r²SCAN", "program": "our DFT code", "energy_above_hull_meV_per_atom": 13, "magnetic_order_without_4f_moments": "ferromagnetic"}, "run_times": {"this_property": ["Our DFT code, r²SCAN single point with Bader charges (46 atoms, 5×5×5 k-mesh, spin-polarised): 3.1 min on 16 vCPUs (AMD EPYC)."]}}